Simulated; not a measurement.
{"formula": "K3YF6", "space_group": "P2_1/c", "property": "the optical frequencies, with the atoms that move in each", "method": {"name": "lattice dynamics at Γ, starting from the crystal as relaxed in RPBE", "program": "our DFT code", "run_in": "RPBE", "as_run": ["Our DFT code calculated the vibrations at Γ by perturbation theory in RPBE, for the relaxed crystal."], "in_general": "The harmonic frequencies at the zone centre of the primitive cell are calculated in the ground state's own method and magnetic order, for a metal or an insulator. They leave out the longitudinal shift, anharmonicity and the rest of the zone, so they can't show that a crystal is stable. Against 15 or more crystals' measurements, r²SCAN's and HSE06's highest frequency was typically 2 or 3% off, more if soft. Our DFT code gives the force constants, or VASP the forces on displaced atoms, from which our own scripts take them. The scripts impose the crystal's symmetry and the acoustic sum rule, and find the modes."}, "notes": ["Our DFT code calculated the vibrations at Γ by perturbation theory in RPBE, for the relaxed crystal."], "structure": {"cell": {"a": 6.564, "b": 6.785, "c": 11.461, "beta": 124.5}, "sites": [["K", "2a", 0, 0, 0], ["K", "4e", 0.2301, 0.0456, 0.7435], ["Y", "2d", 0.5, 0, 0.5], ["F", "4e", 0.1783, 0.1748, 0.4533], ["F", "4e", 0.2619, 0.7342, 0.4278], ["F", "4e", 0.3925, 0.0601, 0.2819]], "relaxed_in": "RPBE", "starting_structure": "a calculated one from the Materials Project"}, "values": {"lowest_optical_vibration_at_Γ_in_cm⁻¹": 34, "highest_vibration_at_Γ_without_the_longitudinal_shift_in_cm⁻¹": 425}, "notes_on_the_results": {"notes": ["Optical vibrations at Γ in cm⁻¹, each with the element that has the largest share of its kinetic energy: 34 (57% F), 39 (65% F), 41 (51% F), 53 (76% F), 53 (83% F), 67 (74% K), 74 (64% K), 76 (49% K), 82 (56% K), 82 (72% K), 84 (74% F), 87 (92% K), 88 (89% F), 90 (46% F), 93 (93% K), 96 (76% K), 100 (70% F), 108 (69% F), 109 (87% K), 111 (73% K), 118 (87% K), 119 (68% F), 122 (77% K), 124 (87% K), 129 (53% K), 130 (64% F), 131 (66% F), 135 (56% K), 139 (55% K), 140 (49% F), 146 (58% F), 147 (58% F), 161 (76% F), 178 (97% F), 183 (66% F), 186 (65% F), 198 (92% F), 198 (60% F), 199 (99% F), 204 (99% F), 207 (98% F), 209 (62% F), 211 (69% F), 219 (84% F), 223 (99% F), 319 (100% F), 326 (100% F), 328 (73% F), 328 (100% F), 333 (72% F), 335 (72% F), 348 (70% F), 351 (71% F), 353 (99% F), 368 (67% F), 423 (100% F), 425 (100% F). In a polar crystal these are the transverse frequencies.", "Each element's frequency in cm⁻¹, if one of its atoms moved in every primitive cell, all in step, with the other atoms held, as a root mean square over sites and directions: K 110, Y 214 and F 228. The root mean square of all the frequencies at Γ, with the three acoustic ones as zero, is 199 cm⁻¹."]}, "run_times": {"this_calculation": ["Our DFT code, RPBE DFPT Γ-point phonons with their ground state (20 atoms, 24 k-points): 62 s on 16 vCPUs (Intel Xeon)."]}}